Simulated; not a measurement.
{"formula": "Ca3PtAu", "space_group": "P2_1/c", "property": "Mössbauer parameters", "of": {"nucleus": "197Au"}, "method": {"name": "r²SCAN", "program": "dft", "known_error": "Those of linear gold(I) were 11 to 38% too small, and those of square-planar gold(III) up to 1.9 mm/s off, most of all where the measured one is near zero."}, "notes": ["Spin–orbit coupling is left out, which can move the gradients at and beside Pt and Au. In our tests it moved some heavy elements' by next to nothing, and Bi's in Bi₂Se₃ by over half.", "The line was fitted to shifts from −1.47 to +2.45 mm/s, so one outside that range may be further off."], "structure": {"cell": {"a": 8.876, "b": 7.514, "c": 8.297, "beta": 103.31}, "sites": [["Ca", "4e", 0.0504, -0.0001, 0.2093], ["Ca", "4e", 0.2767, 0.1438, 0.5946], ["Ca", "4e", 0.3538, 0.6902, 0.4765], ["Pt", "4e", 0.0596, 0.6769, 0.0197], ["Au", "4e", 0.4189, 0.0461, 0.2966]], "relaxed_in": "r²SCAN", "starting_structure": "a calculated one from the Alexandria database"}, "values": {"sites": {"Au": {"isomer_shift_mm_per_s": null, "quadrupole_splitting_mm_per_s": -1.11, "Vzz_1e21_V_per_m2": -10.3, "asymmetry": 0.29, "Vzz_axis": "at 55° to its shortest bond (to Ca)"}}}, "ground_state": {"method": "r²SCAN", "program": "dft", "energy_above_hull_meV_per_atom": 36, "magnetic_order": "none"}, "notes_on_the_results": {"notes": ["The parameters are for atoms at rest. Velocities are for the γ ray of 77.3 keV. The splitting has the sign of eQVzz, for the ground level's tabulated quadrupole moment Q of +547 mb (Stone, IAEA, INDC(NDS)-0833, 2021).", "At Au the isomer shift comes out as +7.22 mm/s.", "By Löwdin's projections in the DFT code, Au's d orbitals hold 9.71 electrons, and dxy + dx²−y² − (dxz + dyz)/2 − dz² is 0.00, with z along the axis of Vzz. These counts move charge from anions to cations, so they compare only between sites with like neighbours, and to about 0.03 electron. A positive imbalance makes Vzz more positive, but uneven p orbitals, which aren't counted, often outweigh it.", "The isomer shift is against a source in Pt, from the density at the nucleus by a straight line that is fitted to the measured shifts of 12 sites. It misses those by nearly a fifth of their range, so the shift isn't given as a value."]}, "run_times": {"this_property": ["r²SCAN single point with electric field gradients (20 atoms, 336 k-points): 2.5 min on 16 vCPUs (Intel Xeon).", "r²SCAN single point with electric field gradients on a coarser k-mesh as a check (20 atoms, 168 k-points): 3.0 min on 4 vCPUs (Intel Xeon).", "r²SCAN single point (20 atoms, 168 k-points): 44 s on 16 vCPUs (Intel Xeon).", "Together these used 63 vCPU-minutes."]}}